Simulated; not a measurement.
{"formula": "SrMg", "space_group": "C2/m", "property": "optical response and colour of a metal", "method": {"name": "r²SCAN", "program": "dft", "known_error": "In our tests on 21 metals, its reflectance near 633 nm missed the measured one by 4 percentage points in the median, but by 19 to 28 in copper, TiN and AuAl₂, and in an earlier test by 38 in VN."}, "notes": ["The spectrum is that of independent particles, without local fields or spin–orbit coupling. The free electrons' damping isn't calculated, but taken as 0.1 eV. The transitions between bands are smeared by 0.1 eV, and their lifetimes, which would smooth peaks and dips, are left out.", "A reflectance is a flat surface's at normal incidence, and the colour is that of its mirror reflection in daylight. They and ε are means over polarisations. The film is free-standing and has that mean ε, and the sunlight is AM1.5G. The sphere is far smaller than the wavelength, and a value for a range is a mean over photon energy.", "The lowest plasmon is taken as the first energy at which ε₁ rises through zero with an ε₂ under 2, or under 5 if that zero is sharp. The strongest peak of energy loss can lie far higher. Over 8 eV ε₁ often grazes zero, so the plasmon can be many eV wide, and another zero could have counted. Its energy hasn't been tested against measurement."], "values": {"unscreened_plasma_energy_of_free_electrons_eV": 4.01, "least_unscreened_plasma_energy_over_polarisations_eV": 3.63, "polarisation_of_plasmon_and_onset": "in the direction in which the crystal conducts best", "lowest_plasmon_eV": 8.79, "interband_onset_eV": null, "reflectance_percent": {"450 nm": 59, "550 nm": 62, "633 nm": 70, "650 nm": 70}, "permittivity_at_633_nm": {"ε1": -9.4, "ε2": 7.1}, "interband_ε2": {"0.5 eV": 64, "0.75 eV": 51, "1 eV": 25, "1.25 eV": 16, "1.5 eV": 15, "2 eV": 6.6, "3 eV": 4.9, "5 eV": 1.8}, "plasmonic_quality_−ε1/ε2_at_633_nm": 1.3, "colour_CIELAB": {"L*": 84, "a*": 4, "b*": 4, "C*": 5}, "sunlight_absorbed_by_an_opaque_piece_percent": 30, "daylight_through_a_10_nm_film_percent": 48, "width_of_hyperbolic_range_eV": 0.0, "absorption_of_a_small_sphere_in_water_um2_per_um3": {"400 to 700 nm": 37, "700 to 1350 nm": 5.8}, "mean_interband_ε2_from_800_to_2500_nm": 32}, "structure": {"cell": {"a": 13.232, "b": 3.976, "c": 6.094, "beta": 112.66}, "sites": [["Sr", "4i", 0.1017, 0, 0.3341], ["Mg", "4i", 0.3447, 0, 0.1207]], "relaxed_in": "r²SCAN", "starting_structure": "a calculated one from the Materials Project"}, "ground_state": {"method": "r²SCAN", "program": "dft", "energy_above_hull_meV_per_atom": 65, "magnetic_order": "none"}, "notes_on_the_results": {"notes": ["The free electrons' plasma energy is 4.01 eV (4.3 along b, 4.1 nearly perpendicular to the bc plane and 3.6 at 4° from c). The plasmon is given for light polarised in the direction in which the crystal conducts best. With the transitions between bands, the lowest plasmon lies at 8.79 eV, where that polarisation's ε₁ rises through zero and ε₂, with the free electrons' part, is 0.29.", "For light polarised in the direction in which the crystal conducts best, the ε₂ of the transitions between bands is already over 1 at 0.3 eV, the lowest energy that is looked at, so no onset is given. A clear window, in which it stays under 1 just above the plasmon, is looked for only where the plasmon lies under 5 eV.", "At 633 nm, by axis, ε is −12 + 6.4i along b, −11 + 6.8i nearly perpendicular to the bc plane and −4.9 + 8.1i at 5° from c. Depending on the polarisation, the reflectance runs from 55 to 79%, a contrast of 24 points.", "Between 0.5 and 5 eV, a small sphere of it in water absorbs with its most prominent peak at 4.88 eV, where its cross-section for each volume is 152 μm² per μm³ and ε is −2.2 + 1.9i for the polarisation that absorbs most. The sphere's plasmon needs ε₁ near −3.5 and a small ε₂.", "The remaining notes are on the crystal's structure and ground state.", "Another structure of this formula, in space group Pm-3m, lies 28 meV per atom below the crystal."]}, "run_times": {"this_property": ["r²SCAN single point with independent-particle optics (4 atoms, 432 k-points, 71 bands, k·p interpolation between the k-points): 43 s on 4 vCPUs (Intel Xeon)."]}}